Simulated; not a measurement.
{"formula": "Sr4As2Te", "space_group": "Fd-3m", "property": "surface energy and band edges", "of": {"face": "(1 1 1)", "termination": "half a plane of As, with Te at 0.95 Å beneath it as cut"}, "method": {"name": "r²SCAN+rVV10 on a slab, with HSE06 for the band edges that are marked so", "program": "dft", "known_error": "In our tests on ten faces, ionisation energies were on average 0.4 eV off in HSE06 and 0.8 in r²SCAN, and up to 1.1 and 1.7 too low (MgO), and seven faces' affinities 0.3 and 0.4 eV off on average, and up to 0.9 and 1.2; the surface energy is untested."}, "notes": ["The band edges given are the crystal's own.", "The surface stress is rough: in our test on one face of a metal, it went from 0.8 to 1.9 N/m with the mesh and the thickness.", "The cut leaves half of one plane on each side, and a face that ends in a whole plane can have very different values.", "The cut breaks 4.0 Sr–As (3.10 Å) and 2.7 Sr–Te (3.24 Å) bonds per nm², for the two new faces together.", "The slab is bare and stoichiometric. A learned potential (PET-OMat) chose its cut and starting positions, from which r²SCAN+rVV10 relaxed it, with its middle held. A reconstruction may have been missed.", "The values leave out spin–orbit coupling.", "The remaining notes are on the crystal's structure and ground state.", "The gap in r²SCAN+rVV10 is typically 20 to 30% too narrow, by our tests."], "caution": "Some of these results are doubtful; see the notes after them.", "structure": {"origin_choice": 2, "cell": {"a": 13.2}, "sites": [["Sr", "32e", 0.2333, 0.2333, 0.2333], ["As", "16c", 0, 0, 0], ["Te", "8b", 0.375, 0.375, 0.375]], "relaxed_in": "r²SCAN+rVV10", "starting_structure": "a calculated one from the Alexandria database", "slab": {"atoms": 84, "thickness_A": 22.9, "surface_cell": {"a": 9.33, "b": 16.17, "gamma": 90.0}}}, "values": {"surface_energy_J_per_m2": 0.75, "ionisation_energy_eV": 4.93, "electron_affinity_eV": 3.43, "ionisation_energy_hse06_eV": 5.16, "electron_affinity_hse06_eV": 3.29, "work_function_eV": 3.71, "gap_at_face_eV": 0.0, "tensile_surface_stress_averaged_over_directions_N_per_m": -0.1, "outer_atoms_move_out_from_slab_middle_A": {"As": -0.1}}, "ground_state": {"method": "r²SCAN+rVV10", "program": "dft", "energy_above_hull_meV_per_atom": 102, "magnetic_order": "none"}, "notes_on_the_results": {"notes": ["Relaxing moves Te atoms by up to 1.8 Å, so the values are of a face that has rearranged, and may no longer end as it was cut.", "The face has states of its own at the Fermi level. Moments or a larger reconstruction could open a gap and lower the energy.", "HSE06 was run on a mesh that is coarse for a slab with no gap, so its band edges are less sure.", "Another cut of this face, which the learned potential puts about as low or lower, wasn't calculated to the end or failed a check.", "The remaining notes are on the crystal's structure and ground state.", "The crystal's relaxation began in space group I4_1/amd with 14 atoms in the primitive cell, and ended within 0.03 Å of the higher symmetry of space group Fd-3m."]}, "run_times": {"this_property": ["The learned potential PET-OMat, first guess at the structure, which DFT may not use (14 atoms): 8 s on 4 vCPUs (AMD EPYC).", "The learned potential PET-OMat, screening and relaxations of candidate slabs, 3 runs (at most 128 atoms): from 1.9 min (1 face) to 8.4 min (7 faces) on 16 vCPUs (AMD EPYC), summing to 13 min.", "r²SCAN+rVV10 single point, 22 runs: from 17 s (14 atoms, 324 k-points) to 9.1 min (70 atoms, 30 k-points, cell with vacuum) on 16 vCPUs, summing to 54 min.", "r²SCAN+rVV10 single point, 4 runs (14 atoms): from 25 s (36 k-points) to 71 s (72 k-points) on 4 vCPUs (Intel Xeon), summing to 2.9 min.", "r²SCAN+rVV10 relaxation in a fixed cell, 6 runs (cell with vacuum): from 54 s (56 atoms, 2 k-points, 5 steps) to 18 min (84 atoms, 6 k-points, 22 steps) on 16 vCPUs (Intel Xeon), summing to 44 min.", "r²SCAN+rVV10 single point with band energies, 2 runs (84 atoms, cell with vacuum): 5.9 min (6 k-points, bands at 10 k-points) and 11 min (24 k-points, bands at 14 k-points) on 16 vCPUs (Intel Xeon).", "r²SCAN+rVV10 single point with band energies (14 atoms, 16 k-points, bands at 1 k-point): 14 s on 4 vCPUs (Intel Xeon).", "HSE06 single point with band energies (14 atoms, 16 k-points, bands at 1 k-point): 32 s on 16 vCPUs (Intel Xeon).", "HSE06 single point, 2 runs (56 atoms, cell with vacuum): 2.5 min (2 k-points) and 16 min (6 k-points) on 16 vCPUs (Intel Xeon).", "Together these used 39 vCPU-hours.", "These runs were for 7 cuts of its faces together."]}}